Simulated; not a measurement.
{"formula": "La2PtSn2", "space_group": "C2/m", "property": "Mössbauer parameters", "of": {"nucleus": "119Sn"}, "method": {"name": "r²SCAN", "program": "dft", "known_error": "In our tests its isomer shifts missed 27 measured ones by 0.12 mm/s on average, and its splittings were typically a quarter off, and too large for tin(II)."}, "notes": ["The parameters are for atoms at rest. Velocities are for the γ ray of 23.87 keV. The splitting has the sign of eQVzz, for the excited level's tabulated quadrupole moment Q of −132 mb (Stone, IAEA, INDC(NDS)-0833, 2021). A site's number counts its element's sites in the structure's order.", "The isomer shift is against CaSnO₃ or SnO₂, from the density at the nucleus by a straight line that is fitted to the measured shifts of 27 sites. How well it ranks similar crystals hasn't been tested.", "Spin–orbit coupling is left out, which can move the gradients at and beside Pt and Sn. In our tests it moved some heavy elements' by next to nothing, and Bi's in Bi₂Se₃ by over half."], "values": {"sites": {"Sn1": {"isomer_shift_mm_per_s": 1.87, "quadrupole_splitting_mm_per_s": -1.53, "Vzz_1e21_V_per_m2": 18.2, "asymmetry": 0.28, "Vzz_axis": "along a"}, "Sn2": {"isomer_shift_mm_per_s": 1.87, "quadrupole_splitting_mm_per_s": -1.28, "Vzz_1e21_V_per_m2": 15.1, "asymmetry": 0.38, "Vzz_axis": "along c (towards a neighbouring Sn)"}}, "mean_isomer_shift_mm_per_s": 1.87}, "structure": {"cell": {"a": 11.441, "b": 4.705, "c": 11.573, "beta": 117.97}, "sites": [["La", "4i", 0.0073, 0, 0.3326], ["La", "4i", 0.191, 0, 0.1256], ["Pt", "4i", 0.2714, 0, 0.6685], ["Sn", "4i", 0.3457, 0, 0.4513], ["Sn", "4i", 0.4785, 0, 0.1169]], "relaxed_in": "r²SCAN", "starting_structure": "a calculated one from the Alexandria database"}, "ground_state": {"method": "r²SCAN", "program": "dft", "energy_above_hull_meV_per_atom": 16, "magnetic_order": "none"}, "notes_on_the_results": {"notes": ["By Löwdin's projections, Sn1's valence shell holds 1.40 s and 2.89 p electrons, of which the p orbital along the axis of Vzz holds 0.83 electrons, and the two across it 1.03 each on average; Sn2's valence shell holds 1.37 s and 3.05 p electrons, of which the p orbital along the axis of Vzz holds 0.86 electrons, and the two across it 1.09 each on average. These counts move charge from anions to cations, so they compare only between sites with like neighbours, and to about 0.03 electron. In our tests such counts followed large changes of a gradient, but not always those of about 10%. In a few test crystals an s electron was worth about +3.6 mm/s of shift, and a p electron −0.4."]}, "run_times": {"this_property": ["r²SCAN single point with electric field gradients, 2 runs (10 atoms): 27 s (800 k-points) and 45 s (1,512 k-points) on 16 vCPUs (AMD EPYC).", "r²SCAN single point (10 atoms, 450 k-points): 27 s on 16 vCPUs (AMD EPYC).", "Together these used 26 vCPU-minutes."]}}